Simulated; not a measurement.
{"material": "amorphous SiO₂/largely crystalline HfO₂ with an oxide layer of Ce, at 10.9×10¹⁴ cations/cm²", "family": "thinner and thicker dipole layers between amorphous silica and largely crystalline hafnia", "design": {"dopant": "Ce", "codopant": null, "share": 50, "cations": 12}, "added_cations_1e14_per_cm2": {"Ce": 10.88}, "method": "Learned potentials made this structure. NEP89 quenched the two films, and PET-MAD relaxed them, and then, with every mass set to 25 u, melted the middle of the stack at 5000 K, held it at 3200 K for 4.5 ps, cooled it to 1400 K in 9 ps and then to 100 K, and relaxed it. r²SCAN at 500 eV (PAW, Γ point, dipole correction) then relaxed it for up to 12 steps, towards 0.12 eV/Å. Atoms tagged 0 stayed where the potentials put them, and those tagged 2 moved as one body. The undoped stacks' and crystalline oxides' values were calculated beforehand in the DFT code, with the same PAW files. A threshold shift is the vacuum step of a blank, which is the same stack with a layer of HfO₂, less this stack's. The blank's layer has as many cations as this one. What HSE06 adds to the blank is taken from a blank with eight. No cell was tested for whether bonds still join the silica to the hafnia.", "check_against_measurements": "At this dose the method failed its check. With La, Al and Y, mean shifts from the blank were 0.37 V off, where predicting no shift gives 0.29, though the three came out in the measured order. From the stack with no layer, which wasn't the check's zero, they were 0.20 V off. The measured values were interpolated or scaled from other doses, and the other elements and quantities are unchecked at this one. No measured shift was compared for Ce.", "limits": "There is no silicon channel, gate metal or fixed charge, and the layer was put at the interface by hand. The potentials have no explicit long-range electrostatics. PET-MAD's energies favour large dipoles more than r²SCAN's do, so it probably exaggerates differences between layers. The slab's free faces can set its gap. The melt's height is fixed by an assumed volume for each oxide, which the added thickness mostly repeats.", "note": "This is one small glass. Its step scatters from glass to glass by 0.6 to 1.2 V, depending on the layer, so only the mean of many is a prediction. A state's shares are as the DFT code divides it among the atoms, and another division would give other shares.", "zero_of_the_shifts": "The blank only adds HfO₂ to HfO₂, which should shift nothing, yet its vacuum step lies 0.41 ± 0.05 V from that of the stack with no layer, for an unknown cause. So the zero of these shifts is unsure by about that much, and those from the blank were mostly more negative than the measured ones.", "threshold_shift_of_all_cells_V": {"mean": -0.742, "standard_error": 0.063, "cells": 125, "mean_from_the_stack_with_no_layer": -0.341}, "r2SCAN": {"vacuum_step_hafnia_less_silica_eV": -0.697, "slab_gap_eV": 0.968, "highest_filled_state_shares": {"O": 0.95, "Si": 0.0, "Hf": 0.05, "Ce": 0.0}, "lowest_empty_state_shares": {"O": 0.04, "Si": 0.0, "Hf": 0.0, "Ce": 0.96}, "threshold_shift_V": -1.849, "largest_force_left_eV_per_angstrom": 0.117, "dopants": {"Ce": {"effective_coordination_number": 5.23, "oxygen_bond_angstrom": 2.259, "share_of_its_oxygens_on_Si": 0.49, "share_of_its_oxygens_on_Hf": 0.4}}, "Si_O_Si_bridges": 37, "oxygens_on_one_Si": 22, "O_O_bonds": 0}, "structure_from_the_learned_potentials": {"cell_angstrom": [10.5, 10.5, 31.0], "elements": "O O Si O O O O Si Si O O Si O O O Si O O Si Si Si O O Si O O O Si O O Si Si O O O O O Si Si O O O Si Si O O Si O O Si O O O O O O O O O Si O Si Si O O O O Si Si O O Si Hf O O O Hf Hf O O O Hf O Hf O Hf Hf O O Hf Hf O O O O Hf O O O O Hf Hf O Hf Hf O O O O O O O O O Hf Hf Hf Hf O O O O O Hf O O Hf O O O O Hf O O O Hf Hf O O O Hf O O O Ce O Ce O Ce Ce O O O O O O O O O Ce O O O O Ce O Ce O Ce Ce O O O Ce O O O O Ce Ce", "tags": "100010111010110001101101111100110011101101010001000101011110010100001000112212121111212222222122211212122112112211121222122111111112122211221221111111111111111111111111111111111111", "positions_angstrom": [[9.934, 1.932, 11.139], [0.514, 7.755, 8.047], [7.578, 5.099, 6.086], [5.448, 2.96, 7.44], [2.861, 0.347, 10.96], [6.96, 9.418, 5.869], [2.726, 8.003, 14.372], [9.428, 2.646, 12.492], [2.591, 0.589, 9.419], [1.35, 4.02, 5.502], [1.188, 7.005, 11.815], [0.034, 3.964, 6.486], [1.242, 1.459, 9.358], [10.456, 7.952, 13.936], [3.249, 5.728, 5.732], [6.077, 6.374, 8.34], [7.47, 6.648, 5.512], [9.82, 6.477, 9.76], [10.371, 0.889, 10.016], [3.808, 7.034, 6.496], [4.901, 5.143, 10.73], [9.843, 4.207, 12.577], [5.039, 7.69, 5.667], [9.544, 2.29, 15.335], [4.253, 10.131, 15.246], [2.453, 5.229, 18.144], [7.825, 2.501, 12.473], [5.573, 6.048, 16.466], [6.71, 7.757, 7.773], [0.316, 5.029, 7.677], [6.544, 10.347, 9.762], [4.141, 8.874, 14.222], [4.504, 6.445, 7.87], [2.979, 3.756, 7.573], [10.49, 1.65, 16.526], [5.259, 9.373, 10.065], [7.698, 9.332, 10.36], [4.164, 3.02, 8.397], [1.263, 8.873, 14.254], [0.667, 6.172, 16.443], [4.05, 3.232, 5.249], [1.874, 5.854, 9.537], [5.555, 2.891, 5.834], [2.806, 0.284, 12.546], [9.461, 0.794, 8.68], [3.743, 1.508, 8.805], [9.966, 0.881, 7.15], [6.374, 1.071, 10.878], [0.534, 10.145, 6.838], [2.902, 4.169, 5.982], [2.411, 9.718, 8.577], [6.091, 6.084, 9.965], [6.595, 4.036, 5.322], [5.447, 7.97, 13.926], [0.008, 2.388, 6.874], [0.014, 9.888, 10.607], [4.869, 4.794, 15.67], [2.237, 4.713, 12.127], [3.849, 6.409, 10.997], [0.559, 6.25, 8.688], [9.084, 4.483, 5.92], [6.68, 1.364, 12.472], [1.488, 8.949, 7.492], [4.487, 3.969, 9.687], [8.576, 0.774, 6.34], [6.12, 1.372, 5.659], [6.996, 5.216, 7.621], [7.029, 0.372, 6.595], [2.25, 5.997, 11.122], [2.605, 8.134, 6.606], [6.599, 0.377, 8.219], [6.583, 7.89, 6.148], [1.69, 8.996, 20.259], [5.715, 7.481, 19.893], [6.626, 5.454, 25.743], [1.707, 0.206, 23.937], [4.536, 3.593, 21.62], [2.818, 8.952, 24.219], [7.813, 1.44, 18.286], [9.484, 3.704, 23.738], [3.197, 3.692, 20.142], [1.836, 1.979, 20.311], [5.045, 1.63, 16.861], [9.69, 3.72, 21.56], [4.184, 1.956, 25.707], [1.827, 5.449, 20.378], [0.232, 0.202, 25.324], [4.237, 0.206, 23.743], [9.433, 1.955, 25.698], [2.821, 1.955, 24.228], [8.068, 5.453, 24.215], [9.431, 5.458, 25.694], [6.628, 8.948, 25.743], [9.185, 9.206, 16.19], [1.375, 1.954, 25.751], [5.483, 0.2, 25.328], [4.235, 3.702, 23.744], [2.963, 0.195, 20.251], [3.034, 7.33, 19.969], [6.954, 3.701, 23.936], [4.382, 7.267, 21.531], [5.482, 7.2, 25.321], [0.929, 8.817, 18.329], [5.482, 3.701, 25.329], [8.07, 1.952, 24.221], [7.977, 1.889, 15.508], [3.072, 5.528, 22.034], [1.705, 3.703, 23.938], [0.394, 2.03, 21.819], [3.062, 8.9, 22.06], [9.482, 7.202, 23.732], [6.954, 0.202, 23.934], [3.096, 1.987, 22.069], [0.34, 8.994, 21.744], [7.147, 1.851, 20.222], [0.23, 3.703, 25.326], [6.194, 1.033, 15.286], [2.818, 5.455, 24.221], [1.374, 5.456, 25.745], [9.486, 0.207, 23.736], [0.391, 5.347, 21.893], [4.232, 7.201, 23.737], [6.627, 1.95, 25.747], [4.452, 0.167, 21.613], [8.342, 1.955, 22.023], [2.115, 4.872, 14.718], [9.799, 0.276, 21.666], [5.702, 3.33, 19.708], [5.776, 0.063, 19.938], [5.54, 5.41, 21.536], [6.972, 6.695, 15.94], [0.229, 7.203, 25.318], [8.375, 8.889, 22.154], [1.701, 7.204, 23.926], [4.184, 8.951, 25.693], [8.068, 8.952, 24.213], [7.109, 8.906, 20.55], [7.888, 7.684, 12.505], [6.952, 7.202, 23.926], [1.376, 8.95, 25.743], [9.731, 7.112, 21.629], [9.434, 8.954, 25.689], [4.183, 5.456, 25.699], [8.364, 5.42, 22.051], [3.78, 3.717, 13.754], [9.996, 1.867, 13.816], [2.547, 0.807, 16.465], [1.343, 9.541, 15.729], [0.53, 5.522, 13.721], [9.172, 10.485, 17.958], [8.302, 3.635, 20.042], [6.969, 10.484, 13.32], [9.934, 3.895, 15.455], [4.031, 9.671, 12.769], [4.53, 7.295, 16.796], [5.86, 5.278, 17.918], [6.664, 9.77, 16.036], [5.162, 4.532, 12.182], [5.562, 2.001, 13.535], [5.404, 9.254, 17.831], [2.898, 1.708, 13.285], [7.406, 9.036, 18.439], [0.613, 3.773, 19.854], [2.842, 2.889, 15.944], [7.004, 5.477, 19.949], [5.65, 1.883, 21.769], [9.638, 8.067, 11.156], [0.45, 0.384, 19.885], [7.927, 8.32, 14.911], [2.103, 7.56, 17.234], [2.353, 2.124, 18.257], [5.594, 8.947, 21.955], [3.352, 9.608, 17.769], [1.014, 4.1, 17.013], [0.593, 7.043, 20.117], [8.335, 7.217, 20.16], [8.379, 0.084, 20.278], [1.486, 9.993, 13.1], [5.974, 8.296, 11.738], [4.338, 3.505, 17.864]]}, "structure_after_r2SCAN": {"cell_angstrom": [10.5, 10.5, 31.0], "elements": "O O Si O O O O Si Si O O Si O O O Si O O Si Si Si O O Si O O O Si O O Si Si O O O O O Si Si O O O Si Si O O Si O O Si O O O O O O O O O Si O Si Si O O O O Si Si O O Si Hf O O O Hf Hf O O O Hf O Hf O Hf Hf O O Hf Hf O O O O Hf O O O O Hf Hf O Hf Hf O O O O O O O O O Hf Hf Hf Hf O O O O O Hf O O Hf O O O O Hf O O O Hf Hf O O O Hf O O O Ce O Ce O Ce Ce O O O O O O O O O Ce O O O O Ce O Ce O Ce Ce O O O Ce O O O O Ce Ce", "tags": "100010111010110001101101111100110011101101010001000101011110010100001000112212121111212222222122211212122112112211121222122111111112122211221221111111111111111111111111111111111111", "positions_angstrom": [[9.927, 2.141, 10.96], [0.514, 7.755, 8.047], [7.578, 5.099, 6.086], [5.448, 2.96, 7.44], [2.87, 0.342, 10.964], [6.96, 9.418, 5.869], [2.826, 7.665, 14.241], [9.394, 2.666, 12.378], [2.599, 0.587, 9.417], [1.35, 4.02, 5.502], [1.25, 6.987, 11.758], [0.034, 3.964, 6.486], [1.272, 1.482, 9.327], [10.558, 7.64, 13.925], [3.249, 5.728, 5.732], [6.077, 6.374, 8.34], [7.47, 6.648, 5.512], [9.841, 6.453, 9.768], [10.385, 0.973, 9.985], [3.808, 7.034, 6.496], [4.944, 5.083, 10.739], [9.685, 4.247, 12.55], [5.039, 7.69, 5.667], [9.7, 2.072, 15.166], [4.405, 9.771, 15.048], [2.739, 4.829, 17.908], [7.821, 2.363, 12.392], [5.819, 5.672, 16.231], [6.71, 7.757, 7.773], [0.316, 5.029, 7.677], [6.551, 10.267, 9.712], [4.235, 8.537, 14.026], [4.504, 6.445, 7.87], [2.979, 3.756, 7.573], [10.76, 1.399, 16.235], [5.299, 9.243, 9.982], [7.744, 9.293, 10.301], [4.164, 3.02, 8.397], [1.372, 8.563, 14.185], [0.941, 5.889, 16.197], [4.05, 3.232, 5.249], [1.91, 5.874, 9.488], [5.555, 2.891, 5.834], [2.836, 0.015, 12.517], [9.461, 0.794, 8.68], [3.743, 1.508, 8.805], [9.966, 0.881, 7.15], [6.318, 0.988, 10.801], [0.534, 10.145, 6.838], [2.902, 4.169, 5.982], [2.411, 9.718, 8.577], [6.113, 6.062, 9.965], [6.595, 4.036, 5.322], [5.54, 7.655, 13.703], [0.008, 2.388, 6.874], [0.032, 10.025, 10.677], [5.084, 4.508, 15.35], [2.206, 4.643, 12.043], [3.887, 6.333, 11.009], [0.559, 6.25, 8.688], [9.084, 4.483, 5.92], [6.702, 1.212, 12.367], [1.488, 8.949, 7.492], [4.492, 3.951, 9.683], [8.576, 0.774, 6.34], [6.12, 1.372, 5.659], [6.996, 5.216, 7.621], [7.029, 0.372, 6.595], [2.281, 5.949, 11.075], [2.605, 8.134, 6.606], [6.599, 0.377, 8.219], [6.583, 7.89, 6.148], [2.098, 8.596, 20.03], [6.112, 7.057, 19.598], [7.038, 5.014, 25.469], [2.119, -0.234, 23.663], [4.946, 3.17, 21.363], [3.23, 8.513, 23.945], [8.231, 1.061, 18.037], [9.896, 3.265, 23.464], [3.596, 3.271, 19.859], [2.207, 1.551, 20.108], [5.289, 1.196, 16.722], [10.082, 3.298, 21.313], [4.596, 1.516, 25.433], [2.202, 5.022, 20.134], [0.644, -0.237, 25.05], [4.649, -0.233, 23.469], [9.845, 1.516, 25.424], [3.233, 1.516, 23.954], [8.48, 5.014, 23.941], [9.843, 5.019, 25.42], [7.04, 8.509, 25.469], [9.387, 9.144, 15.816], [1.787, 1.514, 25.477], [5.895, -0.24, 25.054], [4.647, 3.263, 23.47], [3.371, -0.218, 20.006], [3.436, 6.935, 19.662], [7.366, 3.262, 23.662], [4.787, 6.839, 21.251], [5.894, 6.761, 25.047], [1.192, 8.441, 18.126], [5.894, 3.262, 25.055], [8.482, 1.513, 23.946], [8.157, 1.592, 15.324], [3.486, 5.099, 21.742], [2.117, 3.264, 23.663], [0.79, 1.6, 21.602], [3.469, 8.463, 21.776], [9.894, 6.763, 23.458], [7.366, -0.238, 23.659], [3.511, 1.577, 21.796], [0.748, 8.57, 21.484], [7.549, 1.434, 19.965], [0.642, 3.264, 25.052], [6.408, 0.684, 15.135], [3.23, 5.016, 23.947], [1.786, 5.016, 25.471], [9.898, -0.232, 23.462], [0.795, 4.927, 21.644], [4.644, 6.761, 23.463], [7.039, 1.51, 25.473], [4.865, -0.264, 21.362], [8.744, 1.517, 21.74], [2.124, 4.325, 14.614], [10.183, -0.156, 21.415], [6.096, 2.919, 19.457], [6.168, -0.372, 19.671], [5.95, 4.989, 21.248], [7.222, 6.286, 15.686], [0.641, 6.763, 25.044], [8.786, 8.458, 21.868], [2.113, 6.764, 23.652], [4.596, 8.512, 25.419], [8.48, 8.513, 23.939], [7.53, 8.465, 20.264], [8.083, 7.599, 12.398], [7.364, 6.763, 23.652], [1.788, 8.511, 25.469], [10.126, 6.685, 21.363], [9.846, 8.514, 25.414], [4.595, 5.016, 25.424], [8.762, 4.995, 21.756], [3.922, 3.431, 13.72], [10.105, 1.829, 13.59], [2.84, 0.436, 16.279], [1.523, 9.243, 15.636], [0.613, 5.322, 13.664], [9.614, 10.1, 17.752], [8.686, 3.213, 19.789], [7.014, 10.288, 13.126], [9.991, 3.681, 15.408], [4.044, 9.36, 12.598], [4.797, 6.915, 16.583], [6.118, 4.852, 17.639], [6.8, 9.377, 15.785], [5.251, 4.43, 12.152], [5.618, 1.785, 13.488], [5.712, 8.841, 17.687], [2.964, 1.314, 13.449], [7.78, 8.632, 18.127], [0.992, 3.34, 19.636], [3.227, 2.634, 15.889], [7.4, 5.043, 19.657], [6.059, 1.454, 21.505], [9.78, 8.097, 11.109], [0.85, -0.016, 19.653], [8.144, 7.986, 14.761], [2.416, 7.165, 17.076], [2.621, 1.694, 18.043], [6.009, 8.509, 21.669], [3.63, 9.201, 17.547], [1.279, 3.733, 16.765], [0.998, 6.616, 19.847], [8.741, 6.789, 19.872], [8.773, -0.351, 20.002], [1.519, 9.66, 13.002], [6.104, 8.145, 11.604], [4.611, 3.122, 17.724]]}, "run_times": ["melt and quench of 2 cells with the learned potential PET-MAD, 64 runs (180 atoms): 2,544 to 5,465 s each on 4 vCPUs (AMD EPYC, Intel Xeon).", "r²SCAN relaxation, 127 runs (180 atoms): 558 to 12,392 s each on 16 vCPUs (AMD EPYC, Intel Xeon).", "HSE06 single point, 4 runs (180 atoms): 775 to 987 s each on 16 vCPUs (AMD EPYC, Intel Xeon)."]}